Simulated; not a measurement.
{"formula": "PdPtP", "space_group": "Pnma", "property": "relaxed structure and formation energy", "method": {"name": "r²SCAN", "program": "our DFT code", "known_error": "On compounds other than oxides and halides in our tests, it missed measured formation enthalpies by 0.06 eV per atom and volumes by 1.6% on average. Its competing phases and elements may have used any of our builds. Put on one zero, their energies agreed within 0.13 meV per atom in nine of ten, but about one magnetic run in fifty ended in another state."}, "notes": ["A learned potential took the relaxation's first steps, and DFT finished it. No distortion of lower symmetry was looked for, except any that an order of spins or orbitals brings, so the crystal may be unstable against one.", "The values with spin–orbit coupling rest on a further run, with no atom moved. All the others leave it out. In our tests on six compounds, our DFT code and VASP differed by 0.01 eV per atom on average in the coupling's effect on the formation energy.", "The hull is built from a list of measured and predicted phases of these elements, in the same method. Most of those were relaxed by a learned potential and then loosely by DFT, which in a few left the potential's cell as it was.", "In our tests the cohesive energies of 22 transition metals missed by 0.4 eV per atom on average, and a compound carries its elements' errors in proportion.", "The states at the Fermi level are averaged over about 0.1 eV.", "The formation energy is relative to fcc Pd (ferromagnetic in r²SCAN, unlike the real metal; the moments lower that metal by about 10 meV per Pd atom), fcc Pt and black P (measured enthalpies usually start from red P or else from white P, which lies higher).", "Our list of phases has no other structure of this formula, so none was compared."], "values": {"formation_energy_eV_per_atom": -0.43, "energy_above_hull_meV_per_atom": 102, "cohesive_energy_eV_per_atom": 4.82, "band_gap_eV": 0.0, "states_at_fermi_level_per_eV_per_atom": 0.34, "unenhanced_sommerfeld_coefficient_mJ_per_K2_per_mol_of_atoms": 0.8, "density_g_per_cm3": 12.2, "volume_Å3_per_atom": 15.08, "magnetic_order": "none", "formation_energy_with_spin_orbit_eV_per_atom": -0.412, "band_gap_with_spin_orbit_eV": 0.0, "states_at_fermi_level_with_spin_orbit_per_eV_per_atom": 0.33, "dimensions_of_bonding": 3, "is_polar": false, "nearest_neighbours_Å": {"Pt–P": 2.33, "Pd–P": 2.35}, "neighbours": {"Pd": "5 P (1 at 2.35, 2 at 2.56 and 2 at 3.01 Å), 3 Pt (1 at 2.81 and 2 at 2.98 Å) and 2 Pd at 2.85 Å", "Pt": "3 P (1 at 2.33 and 2 at 2.34 Å), 3 Pd (1 at 2.81 and 2 at 2.98 Å) and 2 Pt at 2.92 Å", "P": "3 Pt (1 at 2.33 and 2 at 2.34 Å) and 5 Pd (1 at 2.35, 2 at 2.56 and 2 at 3.01 Å)"}, "lowest_mixture_of_other_formulas": [{"formula": "Pd3P", "space_group": "Pnma", "share_of_atoms": 0.444, "formation_energy_eV_per_atom": -0.509, "structure_is_from": "the Materials Project"}, {"formula": "Pt5P2", "space_group": "C2/c", "share_of_atoms": 0.389, "formation_energy_eV_per_atom": -0.445, "structure_is_from": "the Materials Project"}, {"formula": "PtP2", "space_group": "Pa-3", "share_of_atoms": 0.167, "formation_energy_eV_per_atom": -0.794, "structure_is_from": "the Materials Project"}], "energy_above_that_mixture_meV_per_atom": 102}, "structure": {"cell": {"a": 7.843, "b": 3.336, "c": 6.917}, "sites": [["Pd", "4c", 0.0381, 0.25, 0.1615], ["Pt", "4c", 0.1463, 0.25, 0.5495], ["P", "4c", 0.2068, 0.25, 0.88]], "relaxed_in": "r²SCAN", "before_relaxation": {"source": "a calculated one from the Alexandria database", "space_group": "Pnma", "cell": {"a": 7.653, "b": 3.364, "c": 7.098}, "sites": [["Pd", "4c", 0.0466, 0.25, 0.1569], ["Pt", "4c", 0.146, 0.25, 0.5437], ["P", "4c", 0.2078, 0.25, 0.8689]]}}, "notes_on_the_results": {"notes": ["Through its 5 P, Pd shares edges with 6 Pd and 4 Pt, and corners with 8 Pd (Pd–P–Pd 142 to 143°) and 7 Pt. Through its 3 P, Pt shares edges with 4 Pd, and corners with 7 Pd and 6 Pt (Pt–P–Pt 91 to 126°).", "No lower state came from starting with parallel spins."]}, "run_times": {"relaxation_and_ground_state": ["The learned potential PET-MAD, first guess at the structure, which DFT may not use (12 atoms): 11 s on 4 vCPUs (Intel Xeon).", "Our DFT code, r²SCAN single point, 4 runs (12 atoms): from 17 s (192 k-points, light settings) to 46 s (192 k-points, spin-polarised, light settings) on 4 vCPUs (Intel Xeon), summing to 1.8 min.", "Our DFT code, r²SCAN single point (12 atoms, 500 k-points): 11 s on 16 vCPUs (Intel Xeon).", "Our DFT code, r²SCAN relaxation, 2 runs (12 atoms): 21 s (216 k-points, 8 steps) and 30 s (500 k-points, 6 steps) on 16 vCPUs (Intel Xeon).", "Our DFT code, r²SCAN single point with band energies (12 atoms, 270 k-points, bands at 220 k-points): 7 s on 16 vCPUs (AMD EPYC).", "Our DFT code, r²SCAN single point with density of states (12 atoms, 108 k-points, 864-point k-mesh for the density of states): 8 s on 16 vCPUs (Intel Xeon).", "Our DFT code, r²SCAN+SOC single point with density of states (12 atoms, 108 k-points, 864-point k-mesh for the density of states): 20 s on 16 vCPUs (AMD EPYC).", "Together these used 34 vCPU-minutes."]}}